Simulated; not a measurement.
{"material": "amorphous Sb₅₄Ge₇Te₂₅Se₁₄", "nominal_atomic_percent": {"Ge": 7.0, "Sb": 54.0, "Se": 14.0, "Te": 25.0}, "how_its_cells_were_made": "A learned potential (a NEP) cooled 6 melts of about 100 atoms (starting temperature 1200 K) at 0.7 to 6.3 K/ps, under 0.3 GPa, and another, PET-MAD, annealed them. VASP, in r²SCAN+rVV10 without spin, then relaxed each glass's atoms and volume at 0 K. The melts were cooled under a load, which was chosen to bring six trial glasses near their measured densities. So fast a quench leaves more disorder than a real glass has, and the composition may really crystallise or unmix.", "cells": 6, "density": {"method": "The volume that VASP's r²SCAN+rVV10 gave after the learned potential's quench.", "known_error": "It was about 4% under the measured density in 32 chalcogenide glasses and films.", "g_per_cm3": 5.83}, "thermal_conductivity": {"method": "Calculated by the harmonic theory of Allen and Feldman, in r²SCAN+rVV10 without spin, by our plane-wave PAW DFT code. That relaxed each cell's atoms again at its volume, to 0.003 eV/Å, and found its force constants by perturbation theory, at 300 eV and Γ. They were interpolated to 4×4×4 wavevectors, with the long-ranged forces of the Born charges. Those forces are left out in cells 1, 2, 3 and 5, where the filled and empty levels at that k-point, which may be a defect's, lie within 0.5 eV, and the levels there are smeared by 0.05 eV. A mode's diffusivity sums its couplings to the others by the heat flux, and we gave that sum's delta function a Gaussian's standard deviation of 0.29 to 0.3 meV, which is four spacings of the lower half of the modes. The modes have Bose–Einstein statistics, and the structure is frozen at every temperature. Anharmonicity, the long free paths of sound waves, any electrons' heat and a film's interfaces are left out.", "known_error": "It usually reads low, and it failed its check on changes. For about 35 chalcogenide glasses and films at room temperature, it gave a median of about 0.75 of the measured value, and 0.6 to 1.15 for eight in ten. Most bulk selenides read about 0.7, as did Ge₂Sb₂Te₅, the best-measured film, while one laboratory's films and two Te-rich glasses mostly read high. It followed the changes among bulk Ge–Ga–Se glasses, but among like tellurides it did worse than assuming none. Other temperatures are unchecked, and many such glasses soften or crystallise below 600 K.", "numerical_tests": "In tests on about ten chalcogenide cells, another k-point moved the value at 300 K by up to 4%, and the recommended 500 eV by about 1% at most. Leaving out the Born charges' forces lowered it by 2 to 6%. VASP's force constants, with our own sum, gave 7% more in one cell. Twice the atoms moved GeSe₂'s by −1 ± 3%.", "at_300_k_w_per_m_k": 0.161, "its_standard_error_over_the_cells": 0.004, "by_cell_at_300_k_w_per_m_k": {"1": 0.162, "2": 0.159, "3": 0.176, "4": 0.15, "5": 0.172, "6": 0.151}, "thermal_diffusivity_at_300_k_mm2_per_s": 0.13, "by_temperature_w_per_m_k": {"100 K": 0.151, "150 K": 0.157, "200 K": 0.16, "250 K": 0.161, "300 K": 0.161, "400 K": 0.162, "500 K": 0.162, "600 K": 0.163}}, "minimum_thermal_conductivity": {"method": "Cahill and Pohl's formula, for comparison, with the speeds of sound from Voigt's averages of VASP's r²SCAN+rVV10 elastic constants. For those a learned potential proposed how the ions follow a strain.", "known_error": "It reads high. For about 35 chalcogenides, the value at 300 K was a median 1.3 times the measured one, and 1.1 to 2.1 for eight in ten. Such cells' Young's moduli average about 14% under the measured ones, so the speeds are probably a little low.", "longitudinal_and_transverse_speeds_km_per_s": [2.38, 1.27], "at_300_k_w_per_m_k": 0.27, "at_high_temperature_w_per_m_k": 0.27}, "thermodynamics": {"method": "Our harmonic sums over the same r²SCAN+rVV10 modes of our DFT code, at constant volume.", "known_error": "They weren't checked against measurements. They leave out anharmonicity, expansion, the glass transition and the configurational entropy.", "heat_capacity_j_per_g_k": {"100 K": 0.178, "150 K": 0.198, "200 K": 0.207, "250 K": 0.211, "300 K": 0.214, "400 K": 0.216, "500 K": 0.217, "600 K": 0.218}, "vibrational_entropy_at_300_k_j_per_k_and_mole_of_atoms": 47.7, "zero_point_energy_mev_per_atom": 19.1}, "vibrations": {"method": "Our sums over the same harmonic r²SCAN+rVV10 modes and Allen–Feldman diffusivities of our DFT code, with the cells pooled. A participation ratio is 1 where all atoms share a mode's energy equally.", "known_error": "They weren't checked against measurements. In four cells of various glasses, VASP's wavenumbers agreed within about 5 cm⁻¹ (root mean square). So small a cell describes the lowest band poorly, and overstates a localised mode's participation ratio.", "columns": ["per cent of the modes", "their mean diffusivity in mm²/s", "per cent of the conductivity at 300 K", "their mean participation ratio at Γ", "per cent of the infrared intensity at Γ, by the Born charges of cells 4 and 6"], "by_wavenumber_per_cm": {"0 to 20": [2.8, 0.509, 11.2, 0.37, 0.5], "20 to 40": [11.3, 0.294, 26.4, 0.49, 4.3], "40 to 60": [15.9, 0.211, 26.4, 0.51, 6.9], "60 to 80": [14.4, 0.154, 17.3, 0.47, 9.8], "80 to 100": [9.6, 0.091, 6.8, 0.32, 11.0], "100 to 120": [5.3, 0.046, 1.9, 0.15, 12.5], "120 to 140": [9.0, 0.049, 3.3, 0.22, 16.9], "140 to 160": [13.9, 0.044, 4.7, 0.25, 13.1], "160 to 180": [8.4, 0.024, 1.5, 0.15, 9.4], "180 to 200": [3.5, 0.01, 0.3, 0.07, 7.3], "200 to 220": [3.8, 0.006, 0.2, 0.04, 5.9], "220 to 240": [0.9, 0.001, 0.0, 0.03, 0.4], "240 to 260": [0.8, 0.0, 0.0, 0.03, 1.2], "260 to 280": [0.3, 0.001, 0.0, 0.03, 0.8], "280 to 300": [0.1, 0.0, 0.0, 0.02, 0.0]}}, "notes_on_the_results": {"remarks": ["4 of the 6 melts showed Bragg peaks at first, and ended amorphous only when cooled again, faster."]}, "run_times": ["r²SCAN+rVV10 relaxation, perturbation theory and Allen–Feldman sums in our DFT code, 4 runs (100 atoms): 1,258 to 2,889 s each on 16 vCPUs (AMD EPYC).", "r²SCAN+rVV10 relaxation, perturbation theory with a field and Allen–Feldman sums in our DFT code, 2 runs (100 atoms): 2,999 to 3,143 s each on 16 vCPUs (AMD EPYC)."]}